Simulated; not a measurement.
{"formula": "BaAu3Ga2", "space_group": "Cmcm", "property": "orbital make-up of the electronic states", "method": {"name": "r²SCAN, with Löwdin's projections of the states", "program": "our DFT code", "known_error": "In our tests on 61 crystals, our DFT code and VASP agreed within 0.05 eV on a centre and 1 point on a share nine times in ten, but another choice of orbitals often changes a share by 10 to 60% of itself, and typically moves a centre by 0.1 eV, or by 0.3 for an early metal's d and 0.7 for a metal's p."}, "notes": ["Our DFT code projects the states on free atoms' orbitals, made orthogonal by Löwdin's method, and our own script averages over energy, so counts and shares are approximate.", "A shell's centre is the mean energy of the middle 80% of its filled states, over all its element's atoms, and its marks are the means around their 10% and 90% points. Its count includes its share of the bonds, so a formally empty shell has one too.", "Energies are from the Fermi level, and states are counted down to −12 eV, or −17 for Ba 5p, Ga 4s and Ga 4p. A shell may have gaps between its marks, so its centre is a mean and needn't be a level. Weight in a distant band can pull a mark far out, and the centre too.", "Densities of states are of both spins, and are converged to about 5%, except beside narrow peaks and in dips. Those at the Fermi level are averaged over about 0.1 eV, so beside a steep edge they take in its tail.", "The rest of the states lies in shells that aren't named, such as most elements' outer s, or in no orbital, as between the atoms. Most metals' empty p shells aren't projected on, so their neighbours' counts and shares take in part of that weight.", "The empty d shell of Ba is projected on for the shares, and not for the counts.", "The d shell of Ba is wide enough to take in part of the neighbours' states, so its weight at the Fermi level can be too high.", "These states are calculated without spin–orbit coupling, which would split Au 5d and Ba 5p."], "values": {"filled_shells": {"Ba 5p": {"electrons_per_atom": 6.0, "centre_eV": -14.03, "lower_mark_eV": -14.2, "upper_mark_eV": -13.6}, "Au 5d": {"electrons_per_atom": 9.6, "centre_eV": -4.93, "lower_mark_eV": -6.2, "upper_mark_eV": -3.7}, "Ga 4s": {"electrons_per_atom": 1.3, "centre_eV": -6.81, "lower_mark_eV": -9.7, "upper_mark_eV": -1.5}, "Ga 4p": {"electrons_per_atom": 2.6, "centre_eV": -3.66, "lower_mark_eV": -7.9, "upper_mark_eV": -0.4}}, "states_at_the_fermi_level_per_eV_per_atom": 0.47, "mean_states_per_eV_per_atom_in_ranges_from_the_fermi_level": {"−1.5 to 0 eV": 0.32, "−0.3 to 0 eV": 0.43, "0 to 0.3 eV": 0.41, "0 to 1.5 eV": 0.32}, "shares_at_the_fermi_level_percent": {"Ga 4p": 43, "Ba 5d": 23, "Au 5d": 11, "Ga 4s": 4, "the rest": 18}, "states_at_the_fermi_level_per_eV_per_atom_of_its_element": {"Ba 5d": 0.66, "Au 5d": 0.1, "Ga 4s": 0.062, "Ga 4p": 0.6}}, "structure": {"cell": {"a": 10.988, "b": 8.527, "c": 5.643}, "sites": [["Ba", "4c", 0, 0.1757, 0.25], ["Au", "4c", 0, 0.5814, 0.25], ["Au", "8g", 0.1919, 0.7961, 0.25], ["Ga", "8e", 0.3041, 0, 0]], "relaxed_in": "r²SCAN", "starting_structure": "a calculated one from the Alexandria database"}, "ground_state": {"method": "r²SCAN", "program": "our DFT code", "energy_above_hull_meV_per_atom": 0, "magnetic_order": "none"}, "notes_on_the_results": {"notes": ["Within 1.5 eV of the Fermi level the density of states, per eV and atom and averaged over about 0.1 eV, is highest (0.47) at −0.05 eV. It stays above half of that from −1.08 to +1.13 eV. Within 1.5 eV of the Fermi level it is lowest (0.22) at −1.20 eV."]}, "run_times": {"this_property": ["Our DFT code, r²SCAN single point with density of states, 2 runs (12 atoms, 252 k-points, 1,200-point k-mesh for the density of states): 42 to 52 s each on 16 vCPUs (AMD EPYC).", "Of these, the runs added for the analysis of the shells (methods run: r²SCAN) used 14 vCPU-minutes.", "Of these, the runs added for the analysis of the Fermi level (methods run: r²SCAN) used 11 vCPU-minutes.", "A calculation may also rest on runs that weren't added for it."]}}